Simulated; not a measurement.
{"formula": "Ca2Mg3Ni2", "space_group": "C2/m", "property": "optical response and colour of a metal", "method": {"name": "r²SCAN", "program": "dft", "known_error": "In our tests on 21 metals, its reflectance near 633 nm missed the measured one by 4 percentage points in the median, but by 19 to 28 in copper, TiN and AuAl₂, and in an earlier test by 38 in VN."}, "notes": ["The spectrum is that of independent particles, without local fields or spin–orbit coupling. The free electrons' damping isn't calculated, but taken as 0.1 eV. The transitions between bands are smeared by 0.1 eV, and their lifetimes, which would smooth peaks and dips, are left out.", "A reflectance is a flat surface's at normal incidence, and the colour is that of its mirror reflection in daylight. They and ε are means over polarisations. The film is free-standing and has that mean ε, and the sunlight is AM1.5G. The sphere is far smaller than the wavelength, and a value for a range is a mean over photon energy. The dip is the lowest clear local minimum from 390 to 750 nm, and its place is only rough.", "The lowest plasmon is taken as the first energy at which ε₁ rises through zero with an ε₂ under 2, or under 5 if that zero is sharp. The strongest peak of energy loss can lie far higher. Over 8 eV ε₁ often grazes zero, so the plasmon can be many eV wide, and another zero could have counted. Its energy hasn't been tested against measurement."], "structure": {"cell": {"a": 10.425, "b": 4.165, "c": 7.586, "beta": 114.38}, "sites": [["Ca", "4i", 0.355, 0, 0.2105], ["Mg", "2a", 0, 0, 0], ["Mg", "4i", 0.1411, 0, 0.4366], ["Ni", "4i", 0.3647, 0, 0.7984]], "relaxed_in": "r²SCAN", "starting_structure": "a calculated one from the Alexandria database"}, "values": {"unscreened_plasma_energy_of_free_electrons_eV": 4.42, "least_unscreened_plasma_energy_over_polarisations_eV": 4.11, "polarisation_of_plasmon_and_onset": "in the direction in which the crystal conducts best", "lowest_plasmon_eV": 10.35, "interband_onset_eV": null, "reflectance_percent": {"450 nm": 64, "550 nm": 60, "633 nm": 61, "650 nm": 62}, "permittivity_at_633_nm": {"ε1": -7.9, "ε2": 13}, "dip_in_reflectance": {"wavelength_nm": 560, "reflectance_percent": 60}, "interband_ε2": {"0.5 eV": 70, "0.75 eV": 44, "1 eV": 31, "1.25 eV": 24, "1.5 eV": 16, "2 eV": 13, "3 eV": 6.9, "5 eV": 2.5}, "plasmonic_quality_−ε1/ε2_at_633_nm": 0.58, "colour_CIELAB": {"L*": 82, "a*": 2, "b*": -3, "C*": 3}, "sunlight_absorbed_by_an_opaque_piece_percent": 32, "daylight_through_a_10_nm_film_percent": 31, "width_of_hyperbolic_range_eV": 0.0, "absorption_of_a_small_sphere_in_water_um2_per_um3": {"400 to 700 nm": 21, "700 to 1350 nm": 5.5}, "mean_interband_ε2_from_800_to_2500_nm": 34}, "ground_state": {"method": "r²SCAN", "program": "dft", "energy_above_hull_meV_per_atom": 55, "magnetic_order": "none"}, "notes_on_the_results": {"notes": ["The free electrons' plasma energy is 4.42 eV (4.6 along b, 4.5 at 50° from a and 4.1 at 26° from c). The plasmon is given for light polarised in the direction in which the crystal conducts best. With the transitions between bands, the lowest plasmon lies at 10.35 eV, where that polarisation's ε₁ rises through zero and ε₂, with the free electrons' part, is 0.62.", "For light polarised in the direction in which the crystal conducts best, the ε₂ of the transitions between bands is already over 1 at 0.3 eV, the lowest energy that is looked at, so no onset is given. A clear window, in which it stays under 1 just above the plasmon, is looked for only where the plasmon lies under 5 eV.", "At 633 nm, by axis, ε is −11 + 14i along b, −8.2 + 14i nearly perpendicular to the ab plane and −4.8 + 12i at 3° from a. Depending on the polarisation, the reflectance runs from 55 to 67%, a contrast of 11 points by the unrounded values.", "Between 0.5 and 5 eV, a small sphere of it in water absorbs with its most prominent peak at 4.44 eV, where its cross-section for each volume is 178 μm² per μm³ and ε is −3.1 + 2.0i for the polarisation that absorbs most. The sphere's plasmon needs ε₁ near −3.5 and a small ε₂."]}, "run_times": {"this_property": ["r²SCAN single point with independent-particle optics (7 atoms, 432 k-points, 216-point k-mesh for the optics, 108 bands, k·p interpolation between the k-points): 88 s on 4 vCPUs (AMD EPYC)."]}}